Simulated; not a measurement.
{"material": "amorphous In₇₆Ga₁₈Zn₆ oxide", "nominal_atomic_percent": {"Ga": 7.29, "In": 30.77, "O": 59.51, "Zn": 2.43}, "how_its_cells_were_made": "The learned potential PET-MAD-S 1.6 cooled 6 melts of about 100 atoms (starting temperature 3000 to 3800 K) at 67 to 220 K/ps, with its pressure corrected to DFT's, to 45% of their starting temperature, and then to 300 K in a few ps. VASP, in r²SCAN+rVV10 without spin, then relaxed each glass's atoms and volume at 0 K. Springs kept the hot anions from pairing. So fast a quench leaves more disorder than a real glass has, and the composition may really crystallise or unmix.", "cell": "Number 6 of 6. One cell's values scatter about the glass's.", "atoms_in_the_cell": {"Ga": 8, "In": 30, "O": 59, "Zn": 2}, "structure": {"method": "A learned potential's quench, last relaxed in r²SCAN+rVV10 by our DFT code.", "cubic_cell_side_angstrom": 10.972, "positions_angstrom": {"Ga": [[2.97, 0.91, 4.05], [8.91, 10.78, 7.76], [3.86, 7.44, 2.87], [9.61, 7.97, 5.44], [6.62, 6.1, 9.88], [2.6, 4.78, 3.72], [10.83, 8.28, 8.28], [2.43, 8.67, 0.34]], "In": [[0.29, 7.63, 2.6], [7.69, 6.87, 2.29], [5.04, 2.91, 4.6], [0.74, 10.6, 6.09], [6.1, 0.04, 9.66], [9.35, 5.21, 8.12], [1.9, 3.02, 6.7], [1.13, 0.43, 9.47], [5.43, 4.29, 1.46], [1.84, 3.55, 0.92], [10.83, 5.14, 5.35], [3.6, 2.66, 9.55], [7.33, 5.19, 5.41], [3.6, 8.58, 8.74], [8.89, 2.01, 10.59], [6.69, 0.47, 5.35], [2.16, 7.45, 5.71], [0.26, 10.87, 1.69], [1.78, 5.72, 9.07], [9.83, 4.99, 0.45], [6.52, 2.92, 7.84], [8.92, 9.54, 10.92], [7.13, 8.2, 7.82], [0.21, 2.28, 3.64], [8.25, 3.05, 2.94], [6.0, 8.29, 4.77], [8.88, 10.13, 3.6], [4.71, 5.6, 7.39], [6.07, 0.59, 1.87], [9.51, 2.36, 6.46]], "O": [[3.21, 6.94, 7.46], [2.98, 4.22, 8.18], [9.65, 3.13, 1.36], [0.12, 6.45, 8.07], [1.32, 8.83, 7.16], [1.22, 3.93, 2.82], [9.33, 8.74, 7.16], [9.14, 6.18, 6.05], [6.8, 5.59, 0.66], [10.55, 9.55, 4.72], [8.97, 4.03, 9.82], [5.36, 1.57, 6.5], [5.85, 4.74, 8.88], [2.5, 9.97, 10.02], [0.46, 1.68, 5.65], [8.24, 8.05, 4.16], [0.81, 4.9, 10.72], [2.51, 1.45, 8.01], [8.34, 1.59, 8.44], [2.91, 2.68, 4.87], [6.27, 6.82, 6.38], [5.72, 7.23, 3.04], [1.49, 9.12, 1.83], [5.59, 7.65, 9.39], [2.28, 6.47, 2.88], [5.12, 10.47, 0.42], [6.58, 9.55, 6.23], [0.24, 7.11, 4.69], [3.77, 3.98, 0.27], [6.6, 2.61, 1.65], [5.53, 2.0, 9.42], [3.78, 8.11, 4.61], [8.71, 0.46, 6.0], [2.49, 7.34, 10.05], [8.12, 6.68, 8.97], [3.96, 8.12, 1.2], [10.61, 8.81, 9.97], [7.46, 5.01, 3.36], [9.83, 9.29, 1.92], [2.76, 10.78, 5.49], [4.34, 4.43, 3.25], [10.93, 3.88, 7.15], [7.78, 9.88, 8.96], [2.01, 5.17, 5.46], [7.7, 0.41, 0.28], [8.12, 3.9, 6.93], [4.78, 10.14, 8.22], [9.69, 0.99, 2.94], [9.77, 6.38, 1.91], [1.65, 1.02, 2.76], [10.46, 0.52, 10.83], [4.67, 1.11, 3.45], [5.52, 4.24, 6.11], [7.47, 8.29, 0.75], [6.84, 10.42, 3.48], [1.98, 1.94, 10.67], [10.74, 0.15, 7.9], [7.11, 2.39, 4.54], [9.75, 3.56, 4.52]], "Zn": [[5.64, 8.56, 0.45], [3.89, 0.37, 7.03]]}}, "density": {"method": "The volume that VASP's r²SCAN+rVV10 gave after the learned potential's quench.", "known_error": "It was 4% from the measured density (root mean square) in 45 oxide glasses and dense films.", "g_per_cm3": 6.38}, "thermal_conductivity": {"method": "Calculated by the harmonic theory of Allen and Feldman, in r²SCAN+rVV10 without spin, by our plane-wave PAW DFT code. That relaxed the cell's atoms again at its volume, to 0.003 eV/Å, and found its force constants by perturbation theory, at 500 eV and Γ. They were interpolated to 4×4×4 wavevectors, with the long-ranged forces of the Born charges. A mode's diffusivity sums its couplings to the others by the heat flux, and we gave that sum's delta function a Gaussian's standard deviation of 1 meV, which is four spacings of the lower half of the modes. The modes have Bose–Einstein statistics, and the structure is frozen at every temperature. Anharmonicity, the long free paths of sound waves, any electrons' heat and a film's interfaces are left out.", "known_error": "It usually reads low, and it failed its check on films. For about 55 bulk oxide glasses at room temperature, it gave a median 0.8 of the measured value, and 0.65 to 1.1 for eight in ten. About a quarter of those were measured as diffusivities, which we multiplied by our own heat capacities. For 19 oxide and nitride films the median was 0.8 too, but that range was 0.5 to 1.6, and it predicted the changes between one laboratory's films no better than assuming none. In–Zn and In–Ga–Zn oxides read 0.45 to 0.75, and no oxide of Hf or Zr could be checked. Other temperatures are nearly unchecked, and the cold values can be much lower still, as Si₃N₄'s was at 100 K.", "at_300_k_w_per_m_k": 0.713, "along_x_y_and_z_at_300_k_w_per_m_k": [0.711, 0.753, 0.674], "by_temperature_w_per_m_k": {"100 K": 0.423, "150 K": 0.539, "200 K": 0.619, "250 K": 0.674, "300 K": 0.713, "400 K": 0.76, "500 K": 0.785, "600 K": 0.8}}, "dielectric_response": {"method": "Perturbation theory in r²SCAN+rVV10 by our DFT code, on a shifted 2×2×2 mesh, with the ions' part from the harmonic modes at Γ. One soft mode can dominate that part in a cell.", "known_error": "These weren't themselves checked against measurements. In 356 oxide cells both constants were a median 2% above those of a method in VASP, whose static constant erred by about 25% against measured oxides. That one was 1.6 to 1.8 times too high for five of nine films with much La or Zr, and only 0.4 to 0.6 of the four highest measured constants, those of Nb₂O₅, SrTa₂O₆, LaLuO₃ and a bismuth borate.", "electronic_dielectric_constant": 4.29, "static_dielectric_constant": 18.2, "mean_born_charges_e": {"Ga": 2.9, "In": 3.22, "O": -2.1, "Zn": 2.11}}, "notes_on_the_results": {"remarks": ["1 of the 6 melts showed Bragg peaks at first, and ended amorphous only when cooled again, faster."]}, "run_times": ["r²SCAN+rVV10 relaxation, perturbation theory with a field and Allen–Feldman sums in our DFT code (99 atoms): 722 s on 16 vCPUs (AMD EPYC)."]}